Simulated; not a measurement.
{"formula": "Rb2LiIrCl6", "space_group": "P-3m1", "property": "relaxed structure and formation energy", "method": {"name": "r²SCAN+rVV10", "program": "dft"}, "notes": ["A learned potential took the relaxation's first steps, and DFT finished it. No distortion of lower symmetry was looked for, except any that an order of spins or orbitals brings, so the crystal may be unstable against one.", "The values with spin–orbit coupling rest on a further run, with no atom moved. All the others leave it out.", "The hull is built from a list of measured and predicted phases of these elements, in the same method. Most of those were relaxed by a learned potential and then loosely by DFT, which in a few left the potential's cell as it was.", "In our tests the cohesive energies of 22 transition metals missed by 0.4 eV per atom on average, and a compound carries its elements' errors in proportion.", "The formation energy is relative to bcc Rb, bcc Li, fcc Ir and Cl₂ molecules.", "Our list of phases has no other structure of this formula, so none was compared.", "In our tests on compounds of Rh, Ir, Pd, Pt or Au with oxygen or a halogen, the gap in r²SCAN+rVV10 was typically 30 to 50% narrower than HSE06's, which may itself be too wide.", "With spin–orbit coupling a gap in r²SCAN+rVV10 is usually too narrow, so it needn't be nearer the real one than the gap without."], "structure": {"cell": {"a": 6.902, "c": 5.931}, "sites": [["Rb", "2d", "1/3", "2/3", 0.2648], ["Li", "1a", 0, 0, 0], ["Ir", "1b", 0, 0, 0.5], ["Cl", "6i", 0.1609, 0.8391, 0.731]], "relaxed_in": "r²SCAN+rVV10", "before_relaxation": {"source": "a calculated one, made by putting other elements into a structure from the Materials Project or the Crystallography Open Database and relaxing it with the learned potential PET-OMat", "space_group": "P-3m1", "cell": {"a": 7.16, "c": 6.179}, "sites": [["Rb", "2d", "1/3", "2/3", 0.2904], ["Li", "1a", 0, 0, 0], ["Ir", "1b", 0, 0, 0.5], ["Cl", "6i", 0.1547, 0.8453, 0.7273]]}}, "values": {"formation_energy_eV_per_atom": -1.71, "energy_above_hull_meV_per_atom": 0, "cohesive_energy_eV_per_atom": 3.59, "band_gap_eV": 2.23, "gap_is_direct": false, "least_direct_gap_eV": 2.29, "density_g_per_cm3": 3.95, "volume_Å3_per_atom": 24.47, "magnetic_order": "none", "formation_energy_with_spin_orbit_eV_per_atom": -1.715, "band_gap_with_spin_orbit_eV": 2.13, "least_direct_gap_with_spin_orbit_eV": 2.15, "dimensions_of_bonding": 3, "is_polar": false, "nearest_neighbours_Å": {"Ir–Cl": 2.36, "Li–Cl": 2.5, "Rb–Cl": 3.45}, "neighbours": {"Rb": "12 Cl (9 at 3.45 and 3 at 3.78 Å) [RbCl₁₂ anticuboctahedron]", "Li": "6 Cl at 2.50 Å [LiCl₆ octahedron, angles 84 to 96°]", "Ir": "6 Cl at 2.36 Å [IrCl₆ octahedron]", "Cl": "1 Ir at 2.36 Å, 1 Li at 2.50 Å and 4 Rb (3 at 3.45 and 1 at 3.78 Å)"}, "shortest_distances_of_other_pairs_Å": {"Li–Ir": 2.97}, "lowest_mixture_of_other_formulas": [{"formula": "Rb2IrCl6", "space_group": "Fm-3m", "share_of_atoms": 0.45, "formation_energy_eV_per_atom": -1.516, "structure_is_by_analogy": true}, {"formula": "Rb3IrCl6", "space_group": "P2_1/c", "share_of_atoms": 0.333, "formation_energy_eV_per_atom": -1.73, "structure_is_by_analogy": true}, {"formula": "LiCl", "space_group": "Fm-3m", "share_of_atoms": 0.2, "formation_energy_eV_per_atom": -2.126, "structure_is_from": "the Materials Project"}, {"formula": "Ir", "share_of_atoms": 0.017}], "energy_above_that_mixture_meV_per_atom": -26}, "notes_on_the_results": {"notes": ["Through its 6 Cl, Li shares faces with 2 Ir. Through its 6 Cl, Ir shares faces with 2 Li. That count leaves out Rb.", "The relaxed crystal is itself among the listed phases, one built by analogy with a form of Rb₂LiRhCl₆.", "No moments survive from a start with parallel spins.", "The band gap is indirect, from M to L. The least direct gap lies at L."], "on_the_method": {"known_error": "On compounds with a large volume per atom in our tests, it missed measured formation enthalpies by 0.06 eV per atom and volumes by 1.7% on average. Its competing phases and elements may have used any of our builds. Put on one zero, their energies agreed within 0.13 meV per atom in nine of ten, but about one magnetic run in fifty ended in another state."}}, "run_times": {"relaxation_and_ground_state": ["The learned potential PET-MAD, first guess at the structure, which DFT may not use (10 atoms): 8 s on 4 vCPUs (AMD EPYC).", "r²SCAN+rVV10 single point, 3 runs (10 atoms): from 9 s (36 k-points) to 16 s (180 k-points) on 4 vCPUs (Intel Xeon), summing to 38 s.", "r²SCAN+rVV10 relaxation (10 atoms, 48 k-points, 6 steps): 17 s on 4 vCPUs (Intel Xeon).", "r²SCAN+rVV10 single point with band energies (10 atoms, 48 k-points, bands at 55 k-points): 17 s on 4 vCPUs (Intel Xeon).", "r²SCAN+rVV10 single point with band energies (10 atoms, 48 k-points, bands at 68 k-points): 5 s on 16 vCPUs (Intel Xeon).", "r²SCAN+rVV10+SOC single point with band energies, 2 runs (10 atoms, 36 k-points): 5 s (bands at 9 k-points) and 12 s (with a search for the band edges over many further k-points) on 16 vCPUs (Intel Xeon).", "Together these used 11 vCPU-minutes."]}}